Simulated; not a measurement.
{"formula": "Ca2Pb", "space_group": "Pnma", "property": "point defect", "of": {"defect": "B on Pb's site"}, "method": {"name": "r²SCAN supercell at one k-point, searched from several starting structures in PBEsol, corrected for its size, and set against HSE06's band edges", "program": "VASP 6.6.1, with our DFT code for the band edges and the permittivity, and pydefect 0.10.1 for the correction", "known_error": "Twenty-four acceptors' levels were 0.26 eV from measured ones on average, and mostly too deep; formation energies were 0.5 eV off for Schottky and Frenkel pairs, nearly all in halides, and a like calculation of neutral oxygen vacancies was 0.8 eV off."}, "notes": ["Charges from +1 to −1 were calculated, in a supercell of 48 atoms whose images lie 12.5 Å apart. There, at one mean-value k-point, away from Γ, VASP relaxed eight defect structures with PBEsol, and then, with r²SCAN, the best at each charge that the defect held. A relaxation stops, often at its first step in the second functional, once it is predicted to gain under 4 meV more in the first or 8 meV in the second, and that gain is counted. One that runs out of steps may have up to 50 meV left. The size correction (after Kumagai and Oba) uses a static permittivity of 23 to 28 by axis, from our DFT code's perturbation theory with r²SCAN. That functional gives this crystal a direct gap of only 0.31 eV, so the permittivity is a rough one, from a coarse k-mesh that avoids the points of high symmetry.", "Only the nearest neighbours are listed, so longer bonds may be left out.", "The remaining notes are on the crystal's structure and ground state.", "The ground state's two gaps alone don't show whether spin–orbit coupling has inverted the bands.", "Without spin–orbit coupling, the gap in r²SCAN of a compound of Pb, Bi or Po can be far wider than the real one, as it is in PbTe and Bi₂Te₃.", "With spin–orbit coupling a gap in r²SCAN is usually too narrow, unless the bands are inverted, so it needn't be nearer the real one than the gap without."], "structure": {"cell": {"a": 7.991, "b": 5.111, "c": 9.581}, "sites": [["Ca", "4c", 0.021, 0.25, 0.184], ["Ca", "4c", 0.1575, 0.25, 0.5717], ["Pb", "4c", 0.2507, 0.25, 0.8928]], "relaxed_in": "r²SCAN", "starting_structure": "a calculated one from the Materials Project"}, "values": {"host_band_gap_eV": 0.36, "stable_charges": [0, -1], "transition_levels": [{"charges": "0/-1", "above_valence_band_eV": 0.01, "below_conduction_band_eV": 0.36, "kind": "shallow acceptor"}], "formation_energy_with_fermi_level_at_valence_band_top_eV": {"0": 2.01, "-1": 2.02}, "formation_energy_with_fermi_level_in_mid_gap_eV": 1.83, "growth_for_these_energies": {"favours_the_defect": "most", "chemical_potentials_from_elements_at_0_K_eV": {"B": -0.58, "Pb": -2.15}, "in_equilibrium_with": ["elemental Ca", "solid CaB₄ from the Materials Project"]}}, "ground_state": {"method": "r²SCAN", "program": "our DFT code", "energy_above_hull_meV_per_atom": 0, "magnetic_order": "none"}, "notes_on_the_results": {"notes": ["Aligned by the mean electrostatic potential, HSE06's valence-band top lies 0.02 eV below r²SCAN's, and its conduction-band bottom 0.03 eV above r²SCAN's, whose gap is 0.31 eV with the supercell's settings. These values leave out spin–orbit coupling, which narrows the ground state's gap by 0.12 eV. Unless it is said below, a deep level stays put while those edges move, so its depth changes by that edge's shift.", "The level (0/−1) is shallow: no deeper state of its hole was found by a search that began in PBEsol, and a hydrogen-like model with a calculated band mass of 0.23 free-electron masses binds it by under 0.01 eV.", "At a charge of −1, it has 7 Ca at 2.77 to 3.32 Å, where Pb had 9 Ca at 3.16 to 3.72 Å (of which 2 Ca are now 4.02 to 4.10 Å away), and lies 0.3 Å off the site."]}, "run_times": {"this_property": ["Our DFT code, r²SCAN single point (12 atoms, 24 k-points): 11 s on 4 vCPUs (AMD EPYC).", "Our DFT code, HSE06 single point with band energies (12 atoms, 54 k-points, bands at 3 k-points): 3.8 min on 16 vCPUs (AMD EPYC).", "Our DFT code, r²SCAN single point with band energies (12 atoms, 54 k-points, bands at 4 k-points): 16 s on 4 vCPUs (AMD EPYC).", "Our DFT code, r²SCAN DFPT permittivity and Born charges with their ground state (12 atoms, 45 k-points): 4.2 min on 16 vCPUs (AMD EPYC).", "Our DFT code, r²SCAN DFPT Γ-point phonons with their ground state (12 atoms, 45 k-points): 14 min on 16 vCPUs (AMD EPYC).", "pydefect, finite-size charge corrections, 7 runs: 2 to 3 s each on 4 vCPUs, summing to 15 s.", "Its runs, timed or not, include those on the perfect crystal, and any on an element, but not those behind its hull of competing phases."]}}